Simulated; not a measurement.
{"formula": "Pd8AlBi2", "space_group": "C2/m", "property": "optical response and colour of a metal", "method": {"name": "r²SCAN", "program": "dft", "known_error": "In our tests on 21 metals, its reflectance near 633 nm missed the measured one by 4 percentage points in the median, but by 19 to 28 in copper, TiN and AuAl₂, and in an earlier test by 38 in VN."}, "notes": ["The spectrum is that of independent particles, without local fields or spin–orbit coupling. The free electrons' damping isn't calculated, but taken as 0.1 eV. The transitions between bands are smeared by 0.1 eV, and their lifetimes, which would smooth peaks and dips, are left out.", "A reflectance is a flat surface's at normal incidence, and the colour is that of its mirror reflection in daylight. They and ε are means over polarisations. The film is free-standing and has that mean ε, and the sunlight is AM1.5G. The sphere is far smaller than the wavelength, and a value for a range is a mean over photon energy.", "The lowest plasmon is taken as the first energy at which ε₁ rises through zero with an ε₂ under 2, or under 5 if that zero is sharp."], "values": {"unscreened_plasma_energy_of_free_electrons_eV": 4.22, "least_unscreened_plasma_energy_over_polarisations_eV": 4.0, "polarisation_of_plasmon_and_onset": "none, as they are those of the mean ε", "lowest_plasmon_eV": null, "interband_onset_eV": null, "reflectance_percent": {"450 nm": 54, "550 nm": 59, "633 nm": 62, "650 nm": 63}, "permittivity_at_633_nm": {"ε1": -7.9, "ε2": 20}, "interband_ε2": {"0.5 eV": 90, "0.75 eV": 55, "1 eV": 40, "1.25 eV": 37, "1.5 eV": 29, "2 eV": 19, "3 eV": 11, "5 eV": 6.3}, "plasmonic_quality_−ε1/ε2_at_633_nm": 0.4, "colour_CIELAB": {"L*": 82, "a*": 0, "b*": 5, "C*": 5}, "sunlight_absorbed_by_an_opaque_piece_percent": 36, "daylight_through_a_10_nm_film_percent": 25, "width_of_hyperbolic_range_eV": 0.0, "absorption_of_a_small_sphere_in_water_um2_per_um3": {"400 to 700 nm": 19, "700 to 1350 nm": 4.3}, "mean_interband_ε2_from_800_to_2500_nm": 47}, "structure": {"cell": {"a": 14.837, "b": 4.22, "c": 6.195, "beta": 106.42}, "sites": [["Pd", "4i", 0.0806, 0, 0.4307], ["Pd", "4i", 0.1628, 0, 0.9261], ["Pd", "4i", 0.3446, 0, 0.7913], ["Pd", "4i", 0.4713, 0, 0.2233], ["Al", "2a", 0, 0, 0], ["Bi", "4i", 0.3043, 0, 0.3326]], "relaxed_in": "r²SCAN", "starting_structure": "a calculated one from the Alexandria database"}, "ground_state": {"method": "r²SCAN", "program": "dft", "energy_above_hull_meV_per_atom": 41, "magnetic_order": "none"}, "notes_on_the_results": {"notes": ["The free electrons' plasma energy is 4.22 eV (4.4 along b, 4.2 at 5° from c and 4.0 nearly perpendicular to the bc plane). The mean ε₁ first rises through zero at 7.42 eV, but with an ε₂ of 3.8 that is too damped to count as a plasmon. With such a loss a zero counts only if its width is under a fifth of its energy, and this one's width is more than that energy. The mean ε has no plasmon up to 24 eV.", "The mean ε₂ of the transitions between bands is already over 1 at 0.3 eV, the lowest energy that is looked at, so no onset is given.", "At 633 nm, depending on the polarisation, the reflectance runs from 61 to 65%, a contrast of 4 points.", "The absorption of a small sphere of it in water has no strong, clear peak between 0.5 and 5 eV, but rises to 73 μm² per μm³ by 5 eV. The sphere's plasmon needs ε₁ near −3.5 and a small ε₂.", "From 7.23 eV to 8 eV, the highest that is looked at, ε₁ is negative for one polarisation and positive for another, and that is the widest of several such stretches. But to count as hyperbolic it has to be larger in size than ε₂ in both, and no such range is 0.05 eV wide. Within that stretch it comes nearest at 7.99 eV, where ε is −0.27 + 4.0i at 53° from a and 0.41 + 3.5i at 37° from c."]}, "run_times": {"this_property": ["r²SCAN single point with independent-particle optics (11 atoms, 360 k-points, 180-point k-mesh for the optics, 186 bands, k·p interpolation between the k-points): 91 s on 16 vCPUs (Intel Xeon)."]}}